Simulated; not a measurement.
{"formula": "Li2CuP", "space_group": "P6_3/mmc", "property": "optical response and colour of a metal", "method": {"name": "r²SCAN", "program": "dft", "known_error": "In our tests on 21 metals, its reflectance near 633 nm missed the measured one by 4 percentage points in the median, but by 19 to 28 in copper, TiN and AuAl₂, and in an earlier test by 38 in VN."}, "notes": ["The spectrum is that of independent particles, without local fields or spin–orbit coupling. The free electrons' damping isn't calculated, but taken as 0.1 eV. The transitions between bands are smeared by 0.1 eV, and their lifetimes, which would smooth peaks and dips, are left out.", "A reflectance is a flat surface's at normal incidence, and the colour is that of its mirror reflection in daylight. They and ε are means over polarisations. The film is free-standing and has that mean ε, and the sunlight is AM1.5G. The sphere is far smaller than the wavelength, and a value for a range is a mean over photon energy.", "r²SCAN puts the filled d bands of Cu too high, so any transitions from them begin too low, in a true metal by some tenths of an eV.", "The lowest plasmon is taken as the first energy at which ε₁ rises through zero with an ε₂ under 2, or under 5 if that zero is sharp. The strongest peak of energy loss can lie far higher."], "caution": "The crystal's structure or ground state is in some doubt; see the notes after the results.", "structure": {"cell": {"a": 3.995, "c": 7.738}, "sites": [["Li", "4f", "1/3", "2/3", 0.585], ["Cu", "2b", 0, 0, 0.25], ["P", "2c", "1/3", "2/3", 0.25]], "relaxed_in": "r²SCAN", "starting_structure": "a measured one from the Crystallography Open Database"}, "values": {"unscreened_plasma_energy_of_free_electrons_eV": 2.56, "least_unscreened_plasma_energy_over_polarisations_eV": 1.82, "polarisation_of_plasmon_and_onset": "across c", "lowest_plasmon_eV": 0.9, "interband_onset_eV": null, "width_of_clear_window_above_plasmon_eV": 0.71, "reflectance_percent": {"450 nm": 37, "550 nm": 31, "633 nm": 29, "650 nm": 29}, "permittivity_at_633_nm": {"ε1": 11, "ε2": 3.0}, "interband_ε2": {"0.5 eV": 0.37, "0.75 eV": 0.06, "1 eV": 0.0, "1.25 eV": 0.0, "1.5 eV": 0.15, "2 eV": 3.0, "3 eV": 9.9, "5 eV": 9.1}, "colour_CIELAB": {"L*": 63, "a*": 1, "b*": -7, "C*": 7}, "sunlight_absorbed_by_an_opaque_piece_percent": 70, "daylight_through_a_10_nm_film_percent": 55, "width_of_hyperbolic_range_eV": 0.12, "absorption_of_a_small_sphere_in_water_um2_per_um3": {"400 to 700 nm": 5.0, "700 to 1350 nm": 0.95}, "mean_interband_ε2_from_800_to_2500_nm": 0.07}, "ground_state": {"method": "r²SCAN", "program": "dft", "energy_above_hull_meV_per_atom": 0, "magnetic_order": "none"}, "notes_on_the_results": {"notes": ["The free electrons' plasma energy is 2.56 eV (2.9 across c and 1.8 along c). The plasmon is given for light polarised across c, where the crystal conducts best. With the transitions between bands, the lowest plasmon lies at 0.90 eV, where that polarisation's ε₁ rises through zero and ε₂, with the free electrons' part, is 1.1. By axis, the lowest plasmons are: 0.90 eV across c and 0.68 eV along c.", "Up to 8 eV, the mean ε₂ of the transitions between bands has local peaks of 13 at 3.6 eV and 12 at 4.5 eV. For light polarised across c, the ε₂ of the transitions between bands is already over 1 at 0.3 eV, the lowest energy that is looked at, so no onset is given. But it falls under 1 higher up. Counting only energies below 5 eV, it stays there longest from 0.43 eV, and that stretch ends at 1.61 eV. It stays under 1 from the plasmon up to 1.61 eV, which is a clear window of 0.71 eV.", "At 633 nm, depending on the polarisation, it reflects 32% across c and 23% along c, a contrast of 10 points by the unrounded values.", "Between 0.5 and 5 eV, a small sphere of it in water absorbs with its most prominent peak at 0.79 eV, where its cross-section for each volume is 34 μm² per μm³ and ε is −3.5 + 1.7i for the polarisation that absorbs most. By 5 eV that cross-section has risen further, to 48. The sphere's plasmon needs ε₁ near −3.5 and a small ε₂.", "From 0.73 eV to 0.85 eV the crystal is hyperbolic: ε₁ is negative for one polarisation and positive for another, and in both larger in size than ε₂. The loss matters least at 0.77 eV, where ε is −4.2 + 1.8i across c and 1.6 + 0.71i along c. Its lower end is set by the positive ε₁, and just beyond it ε is 0.78 + 0.87i along c. Its upper end is set by the negative ε₁, and just beyond it ε is −1.1 + 1.3i across c.", "The remaining notes are on the crystal's structure and ground state.", "Learned potentials relaxed some other structures of this formula and put them higher, and DFT didn't calculate them, so one may still be lower."]}, "run_times": {"this_property": ["r²SCAN single point with independent-particle optics (8 atoms, 726 k-points, 34 empty bands): 3.3 min on 4 vCPUs (AMD EPYC)."]}}